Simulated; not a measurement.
{"formula": "TaNi2Te2Se", "space_group": "P2_1/m", "property": "optical response and colour of a metal", "method": {"name": "r²SCAN+rVV10", "program": "dft", "known_error": "In our tests on 21 metals, its reflectance near 633 nm missed the measured one by 4 percentage points in the median, but by 19 to 28 in copper, TiN and AuAl₂, and in an earlier test by 38 in VN."}, "notes": ["The spectrum is that of independent particles, without local fields or spin–orbit coupling. The free electrons' damping isn't calculated, but taken as 0.1 eV. The transitions between bands are smeared by 0.1 eV, and their lifetimes, which would smooth peaks and dips, are left out.", "A reflectance is a flat surface's at normal incidence, and the colour is that of its mirror reflection in daylight. They and ε are means over polarisations. The film is free-standing and has that mean ε, and the sunlight is AM1.5G. The sphere is far smaller than the wavelength, and a value for a range is a mean over photon energy.", "Local fields would change ε most for light polarised perpendicular to its layers.", "The lowest plasmon is taken as the first energy at which ε₁ rises through zero with an ε₂ under 2, or under 5 if that zero is sharp. The strongest peak of energy loss can lie far higher. Over 8 eV ε₁ often grazes zero, so the plasmon can be many eV wide, and another zero could have counted. Its energy hasn't been tested against measurement."], "structure": {"cell": {"a": 7.346, "b": 3.698, "c": 10.045, "beta": 108.1}, "sites": [["Ni", "2e", 0.0448, 0.25, 0.433], ["Ni", "2e", 0.592, 0.25, 0.0879], ["Ta", "2e", 0.2115, 0.25, 0.7065], ["Te", "2e", 0.7126, 0.25, 0.4918], ["Te", "2e", 0.9606, 0.25, 0.1656], ["Se", "2e", 0.5583, 0.25, 0.8441]], "relaxed_in": "r²SCAN+rVV10", "starting_structure": "a calculated one, made by putting other elements into a structure from the Materials Project or the Crystallography Open Database and relaxing it with the learned potential PET-OMat"}, "values": {"unscreened_plasma_energy_of_free_electrons_eV": 1.79, "least_unscreened_plasma_energy_over_polarisations_eV": 1.08, "polarisation_of_plasmon_and_onset": "in the direction in which the crystal conducts best", "lowest_plasmon_eV": 18.65, "interband_onset_eV": null, "reflectance_percent": {"450 nm": 43, "550 nm": 41, "633 nm": 41, "650 nm": 41}, "permittivity_at_633_nm": {"ε1": 9.8, "ε2": 13}, "interband_ε2": {"0.5 eV": 27, "0.75 eV": 13, "1 eV": 7.9, "1.25 eV": 7.8, "1.5 eV": 10, "2 eV": 13, "3 eV": 12, "5 eV": 7.8}, "colour_CIELAB": {"L*": 70, "a*": 2, "b*": -2, "C*": 3}, "sunlight_absorbed_by_an_opaque_piece_percent": 60, "daylight_through_a_10_nm_film_percent": 33, "width_of_hyperbolic_range_eV": 0.0, "absorption_of_a_small_sphere_in_water_um2_per_um3": {"400 to 700 nm": 11, "700 to 1350 nm": 4.5}, "mean_interband_ε2_from_800_to_2500_nm": 11}, "ground_state": {"method": "r²SCAN+rVV10", "program": "dft", "energy_above_hull_meV_per_atom": 18, "magnetic_order": "none"}, "notes_on_the_results": {"notes": ["The free electrons' plasma energy is 1.79 eV (2.5 along b, 1.5 at 48° from a and 1.1 at 30° from c). The plasmon is given for light polarised in the direction in which the crystal conducts best. That polarisation's ε₁ first rises through zero at 0.94 eV, but with an ε₂ of 14 that is too damped to count as a plasmon. The lowest zero that is sharp, or has little loss, is the plasmon at 18.65 eV.", "Up to 8 eV, the mean ε₂ of the transitions between bands has local peaks of 14 at 2.7 eV and 9.1 at 5.6 eV. For light polarised in the direction in which the crystal conducts best, the ε₂ of the transitions between bands is already over 1 at 0.3 eV, the lowest energy that is looked at, so no onset is given. A clear window, in which it stays under 1 just above the plasmon, is looked for only where the plasmon lies under 5 eV.", "At 633 nm, by axis, ε is 4.8 + 18i along b, 9.8 + 5.9i at 24° from a and 15 + 14i at 42° from c. Depending on the polarisation, the reflectance runs from 31 to 49%, a contrast of 17 points by the unrounded values.", "The absorption of a small sphere of it in water has no strong, clear peak between 0.5 and 5 eV, but rises to 43 μm² per μm³ by 5 eV. The sphere's plasmon needs ε₁ near −3.5 and a small ε₂.", "From 5.64 eV to 8 eV, the highest that is looked at, ε₁ is negative for one polarisation and positive for another, and that is the widest of several such stretches. But to count as hyperbolic it has to be larger in size than ε₂ in both, and no such range is 0.05 eV wide. Within that stretch it comes nearest at 7.80 eV, where ε is −1.1 + 6.7i at 26° from c and 1.4 + 5.9i at 44° from a."]}, "run_times": {"this_property": ["r²SCAN+rVV10 single point with independent-particle optics (12 atoms, 240 k-points, 120-point k-mesh for the optics, 202 bands, k·p interpolation between the k-points): 88 s on 16 vCPUs (Intel Xeon)."]}}